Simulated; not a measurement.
{"formula": "Sr2ZnSnO5", "space_group": "Cmc2_1", "property": "elastic stiffness", "method": {"name": "r²SCAN, from the stresses under small strains with the atoms relaxed, at 0 K", "program": "dft", "known_error": "In our tests of r²SCAN on semiconductors and insulators without moments, the bulk modulus was typically 6% from the measured one (167 crystals), and the shear modulus 4%, mostly too high (57)."}, "notes": ["The values leave out spin–orbit coupling.", "The remaining notes are on the crystal's structure and ground state.", "The gap of an oxide of Zn, Cd, In or tetravalent Sn in r²SCAN is often half the real one."], "caution": "Some of these results are doubtful; see the notes after them.", "structure": {"cell": {"a": 3.305, "b": 14.142, "c": 10.568}, "sites": [["Sr", "4a", 0, 0.1007, 0], ["Sr", "4a", 0, 0.1309, 0.3769], ["Zn", "4a", 0, 0.4608, 0.2296], ["Sn", "4a", 0, 0.2143, 0.6637], ["O", "4a", 0, 0.067, 0.6385], ["O", "4a", 0, 0.28, 0.033], ["O", "4a", 0, 0.3055, 0.2901], ["O", "4a", 0, 0.357, 0.6814], ["O", "4a", 0, 0.4971, 0.8982]], "relaxed_in": "r²SCAN", "starting_structure": "a calculated one from the Alexandria database"}, "values": {"bulk_modulus_GPa": null, "shear_modulus_GPa": null, "young_modulus_GPa": null, "poisson_ratio": null, "elastically_stable": null, "elastic_constants_GPa": null, "density_g_per_cm3": 5.91}, "ground_state": {"method": "r²SCAN", "program": "dft", "energy_above_hull_meV_per_atom": 67, "magnetic_order": "none"}, "notes_on_the_results": {"notes": ["A strain of about 1% moves atoms by up to 0.28 Å, too far for the stresses to be taken as linear in it, so there are no reliable elastic constants. The crystal is very soft along that motion, or unstable. Atoms of the site Zn move furthest, one of them roughly along [01−1], under the strain ε₂ = −1%, ε₅ = +1.5% (x along a and y in the plane of a and b).", "A linear fit to the stresses all the same gives, in GPa, C₁₁ = 210, C₁₂ = −6.7, C₁₃ = 11.6, C₂₂ = 43.6, C₂₃ = 23.0, C₃₃ = 64.4, C₄₄ = 61.7, C₅₅ = 42.9, C₆₆ = 60.3 (atoms relaxed under strains of about 1%, x along a and y in the plane of a and b). Hill's mean of those gives a bulk modulus of 36.3 GPa and a shear modulus of 43.9 GPa. These numbers may be far off, and don't count as results."]}, "run_times": {"this_property": ["r²SCAN relaxation in a fixed cell for the elastic constants, 6 runs (18 atoms, 80 k-points): from 16 s (6 steps) to 31 s (9 steps) on 16 vCPUs, summing to 2.2 min."]}}